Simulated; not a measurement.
{"property": "capture of carriers at a defect's level", "host": "bixbyite In₂O₃", "formula": "In2O3", "space_group": "Ia-3", "defect": "N on a site of O next to a vacancy of O", "symbol": "N_O–v_O", "level": "(+2/+1)", "method": "Every value is calculated by DFT, and not measured, in our plane-wave PAW DFT code. Each is under its method's name: the screened hybrid HSE06; DD-r²SCAN, which is r²SCAN with a share of 1/ε∞ = 0.232 of unscreened exact exchange; the middle-range hybrid HISS; or plain r²SCAN, whose gap is too narrow. The cell has 160 sites, on r²SCAN's lattice, with one mean-value k-point and smooth cutoffs centred on 510 eV (HSE06 and HISS) and 540 eV (DD-r²SCAN and r²SCAN). Each charge's start came from a search of many sites, shapes and spins in r²SCAN and HSE06, on an earlier build. HSE06 relaxed those starts. To find two states that a downhill path joins, one charge's structure is then given the other charge and relaxed. Each method relaxed both states at those spins, and followed each along the line through the minima, with closed shells kept unpolarised. Lower electronic states were searched for at both minima's structures, and not at the other points. The points take a looser SCF tolerance than the default, which moved a test's energy by under 0.2 meV. Where the carrier leaves its orbital on the defect, the difference of the two curves is extended as a straight line. Levels have Kumagai and Oba's correction (Phys. Rev. B 89, 195205), and count from that method's own band edges. The ions beyond the cell are added, as a second vibration that a point charge displaces, to the relaxation energies, Huang–Rhys factors, light, barriers and cross-sections. Cross-sections follow Alkauskas, Yan and Van de Walle (Phys. Rev. B 90, 075202), on each method's anharmonic curves. All take HSE06's electron–phonon coupling with the bands within 26 meV of the edge, uncorrected for the cell's charge, and a point charge's Sommerfeld factor at HSE06's harmonic mean mass. That analysis is by our own code. There is no spin–orbit coupling, dispersion term, vibrational entropy or narrowing of the gap by vibrations.", "lab_check": {"result": "This kind missed most of the marks that were set before it was compared with measurements. Only its levels passed. The figures are HSE06's, mostly for Si, Ge and GaN, and no gate oxide or silicon nitride was checked.", "levels": "Passed in HSE06 and DD-r²SCAN, and missed in the other two. 55 of 57 were found, and missed by 0.13 eV on average (10% of the gap), and by up to 0.67. DD-r²SCAN's missed by 0.13, HISS's by 0.18 and r²SCAN's by 0.28. Differences within a host missed by 0.14 eV, which is 90% of their mean size, though those over 0.2 eV had the right sign in 93% of pairs. The only three in oxides (Ga₂O₃ and ZnO) were all about 0.4 eV too shallow (34 to 71% of their depth). HSE06's gaps of GaN and AlN are 8% too narrow, and the other hybrids' 5 to 16% too wide. Oxides' gaps may be further off.", "relaxation_energies": "Missed. 20 were too large by 0.17 eV on average (53% of the measured mean), as an offset and not a factor, and the other hybrids' were larger still. In GaN about 0.07 eV of that comes from how the measured ones are defined. Changes within a host were good to 28%, and those over 0.1 eV had the right sign in 96% of pairs. Ten phonon energies were 37% too low, largely as they leave out the ions beyond the cell.", "light": "Missed. All 16 energies were too low, by 0.45 eV on average (17%; DD-r²SCAN's missed by 12% and HISS's by 11%) and by up to 1.3 in ZnO, though changes over 0.2 eV within a host all had the right sign. Ten widths in GaN were within 11% on average, but their order was unreliable.", "cross_sections": "Missed badly. 30 of 44 got a value. The 16 that release under three times their relaxation energy were off by a median factor of 10, and by up to 10⁵. The other 14 were off by a median factor of about 6,000, and by up to 10¹⁰ or more, nearly all too low, as were all 7 at attractive centres.", "barriers": "Missed. The cross-sections' own had a value for only 11, which missed by 0.02 eV on average, or as much as their size. Of the 16 classical barriers on the curves, 8 were under 0.1 eV, and the rest were 0.12 to 2.3 eV. So a high barrier or a small cross-section here doesn't show that the real capture is slow."}, "known_error": "A random sample, of 69 levels of 25 defects, was repeated in HSE06 in a cell about twice as large, at one k-point. In gaps over 2 eV the levels moved by 0.3% of the gap on average, the relaxation energies by 1.5% of their mean and the barriers by 5% of theirs. In narrower gaps those were 1.3%, 7% and 27%, the last mostly in a few cases. Cross-sections typically moved under twofold, but at worst by over 10⁵ (in Ge). By the later, fuller set of those repeats, about one in nine distances between the minima, and one in seven Huang–Rhys factors, moved by 10% or more. Searching 26 crossings in all coordinates changed their barriers by about 20% of their mean, and lowered 5 by over 0.1 eV. In a small cell, VASP's HSE06 repeated 172 sums of the two relaxation energies to 0.3% of their mean in the wider gaps, and to 0.5% in the narrower. In one more it ended in another electronic state, and was 55% higher. A barrier that rests on an extended curve is rough. Searching 61 defects again, with three times the random moves, found a lower state at 7 of their 183 stable charges (4%).", "definitions": "Q is the mass-weighted distance along the straight line from the higher charge's minimum (x = 0) to the lower's (x = 1). A charge's relaxation energy is its energy at the other's structure above its own minimum. Its phonon energy is from the cell's curvature along Q about that minimum, and its Huang–Rhys factor counts the phonons in its relaxation. A barrier on the curves is the least classical energy at which the two states meet, with the carrier at its band's edge. Tunnelling or a crossing off the line can make a real activation energy far lower, and a repulsive centre's field adds to it. Marcus's is (released − λ)²/4λ, for the mean relaxation energy λ, where the two are within twofold. A capture is inverted if it releases more than the final charge's relaxation energy. Light's energies are vertical ones, between the level and that band's edge. They're given where they lie in the gap and both charges keep the carrier on the defect, and don't show that it glows. A width is at half height, for a Gaussian. It takes one vibration along the line for all those in the cell, and so is narrower than they would give wherever soft and stiff ones both take part. A cross-section is for direct capture by many phonons alone, into one final structure, and is the coefficient over √(3kT/m), with the density-of-states mass. It leaves out capture through excited or hydrogen-like states, other vibrations, Auger capture and light, so a real one can be far larger. The carrier is taken to be in its band, though many oxides trap holes by themselves. A host's atom between the sites, with an empty site beside it, has sometimes just swung aside by about 1 Å, with its bonds whole. A small v is a vacancy.", "notes_with_values_in_HSE06_unless_they_name_another_method": ["In this host HSE06 traps a hole with no defect, about 0.12 eV from its band's edge. So a defect binds one only by as much as its level is deeper than that.", "Some of these results are doubtful; see the notes after them."], "band_gap_eV": {"HSE06": 2.6, "DD-r²SCAN": 3.52, "HISS": 3.55, "r²SCAN": 1.67}, "level_above_valence_band_eV": {"HSE06": 1.22, "DD-r²SCAN": 1.82, "HISS": 1.86, "r²SCAN": 0.53}, "distance_between_the_minima_u½Å": {"HSE06": 3.33, "DD-r²SCAN": 3.37, "HISS": 3.52, "r²SCAN": 3.03}, "longest_move_of_an_atom_Å": {"HSE06": 0.36, "DD-r²SCAN": 0.36, "HISS": 0.39, "r²SCAN": 0.31}, "part_of_each_relaxation_energy_from_ions_beyond_the_cell_eV": 0.22, "states": [{"charge": 2, "net_spin_μB": 1, "structure_in_HSE06": "One N lies 0.48 Å from a 4-fold site of O, with 3 In at 2.09 to 2.24 Å. A 4-fold site of O is empty, 2.52 Å from the N.", "relaxation_energy_eV": {"HSE06": 0.96, "DD-r²SCAN": 1.06, "HISS": 1.18, "r²SCAN": 0.74}, "phonon_energy_meV": {"HSE06": 24, "DD-r²SCAN": 25, "HISS": 25, "r²SCAN": 23}, "Huang_Rhys_factor": {"HSE06": 34.0, "DD-r²SCAN": 37.0, "HISS": 41.0, "r²SCAN": 26.0}}, {"charge": 1, "net_spin_μB": 0, "structure_in_HSE06": "One N lies on a 4-fold site of O, with 4 In at 2.06 to 2.27 Å. A 4-fold site of O is empty, 2.83 Å from the N.", "relaxation_energy_eV": {"HSE06": 1.03, "DD-r²SCAN": 1.08, "HISS": 1.16, "r²SCAN": 0.88}, "phonon_energy_meV": {"HSE06": 32, "DD-r²SCAN": 32, "HISS": 33, "r²SCAN": 30}, "Huang_Rhys_factor": {"HSE06": 29.0, "DD-r²SCAN": 30.0, "HISS": 32.0, "r²SCAN": 25.0}}], "electron_capture": {"reaction": "N_O–v_O(+2) + e⁻ → N_O–v_O(+1)", "centre": "attractive", "energy_released_eV": {"HSE06": 1.39, "DD-r²SCAN": 1.7, "HISS": 1.69, "r²SCAN": 1.13}, "barrier_on_the_curves_eV": {"HSE06": 0.04, "HISS": 0.09, "r²SCAN": 0.02}, "Marcus's_barrier_eV": {"HSE06": 0.04, "DD-r²SCAN": 0.09, "HISS": 0.06, "r²SCAN": 0.03}, "emitted_light_eV": {"HSE06": 0.36, "DD-r²SCAN": 0.62, "HISS": 0.52, "r²SCAN": 0.26}, "its_width_at_0_K_eV": {"DD-r²SCAN": 0.41}, "absorbed_light_that_frees_the_carrier_eV": {"HSE06": 2.35, "DD-r²SCAN": 2.75, "HISS": 2.87}, "doubts_on_the_cross_section": "With the coupling at N_O–v_O(+2) instead, HSE06 gives 2.5e-15 cm².", "direct_multiphonon_cross_section_at_300_K_cm²": {"HSE06": 2.7e-14, "DD-r²SCAN": 2.9e-15, "HISS": 8.7e-15, "r²SCAN": 4e-14}, "its_range_among_the_hybrids_in_decades": 1.0, "in_HSE06": {"coupling_eV_per_u½Å": 0.018, "coupling_taken_at": "N_O–v_O(+1)", "Sommerfeld_factor_at_300_K": 14.0, "coefficient_at_300_K_cm³_per_s": 6.8e-07, "cross_section_cm²": {"150 K": 3.6e-14, "450 K": 2.3e-14}, "its_activation_energy_near_300_K_eV": -0.01}}, "hole_capture": {"reaction": "N_O–v_O(+1) + h⁺ → N_O–v_O(+2)", "centre": "repulsive", "energy_released_eV": {"HSE06": 1.22, "DD-r²SCAN": 1.82, "HISS": 1.86, "r²SCAN": 0.53}, "barrier_rests_on_an_extended_curve_in": "HSE06", "barrier_on_the_curves_eV": {"HSE06": 0.03, "r²SCAN": 0.02}, "Marcus's_barrier_eV": {"HSE06": 0.01, "DD-r²SCAN": 0.13, "HISS": 0.1, "r²SCAN": 0.02}, "emitted_light_eV": {"HSE06": 0.26, "DD-r²SCAN": 0.77, "HISS": 0.68}, "its_width_at_0_K_eV": {"DD-r²SCAN": 0.43, "HISS": 0.45}, "absorbed_light_that_frees_the_carrier_eV": {"HSE06": 2.25, "DD-r²SCAN": 2.9, "HISS": 3.02, "r²SCAN": 1.41}, "doubts_on_the_cross_section": "With the coupling at N_O–v_O(+1) instead, HSE06 gives 4.9e-22 cm². A point charge overstates the repulsion of so heavy or weakly screened a carrier.", "direct_multiphonon_cross_section_at_300_K_cm²": {"HSE06": 4e-20, "DD-r²SCAN": 3.1e-22, "HISS": 1.6e-21, "r²SCAN": 3.7e-20}, "its_range_among_the_hybrids_in_decades": 2.1, "in_HSE06": {"coupling_eV_per_u½Å": 0.018, "coupling_taken_at": "N_O–v_O(+2)", "Sommerfeld_factor_at_300_K": 3.1e-06, "coefficient_at_300_K_cm³_per_s": 2.1e-13, "cross_section_cm²": {"150 K": 7.6e-22, "450 K": 2.5e-19}, "its_activation_energy_near_300_K_eV": 0.13}}, "agreement_between_methods": {"the_level_lies": {"in the gap's lower half": "HSE06 and r²SCAN", "in the gap's upper half": "DD-r²SCAN and HISS"}, "the_lower_barrier_on_the_curves_is": {"neither, within 0.05 eV or both too high": "HSE06 and r²SCAN", "the electron's": "DD-r²SCAN and HISS"}, "the_electron's_capture_is": {"inverted": "HSE06, DD-r²SCAN, HISS and r²SCAN"}, "the_hole's_capture_is": {"inverted": "HSE06, DD-r²SCAN and HISS", "not inverted": "r²SCAN"}, "range_of_λ_among_the_hybrids_as_percent_of_its_mean": 17}, "atoms_in_HSE06": {"orbital_that_takes_the_carrier": "By Löwdin's projections at x = 0.5 and one k-point, which can make like atoms differ, it has 67% on N1 (mostly p) and 6% on O6 (mostly p), and 2% on the half of the atoms that is furthest from the defect.", "bonds_and_near_distances_that_change_most_Å_from_+2_to_+1": ["In7–N1 2.818 → 2.272", "In7–O6 2.170 → 2.260", "In7–O8 2.074 → 2.162", "In8–O6 2.245 → 2.165", "In2–N1 2.235 → 2.158", "O7–In9 2.231 → 2.157", "In4–In1 3.593 → 3.649"], "shortest_distances_between_a_vacancy's_neighbours_Å": ["In–In 3.60 → 3.61 (3.36 in the perfect crystal)", "In–In 3.59 → 3.65 (3.37 in the perfect crystal)", "In–In 3.70 → 3.69 (3.37 in the perfect crystal)", "In–In 3.71 → 3.70 (3.36 in the perfect crystal)", "In–In 4.19 → 4.18 (3.84 in the perfect crystal)", "In–In 4.23 → 4.23 (3.86 in the perfect crystal)"], "columns": "atom | place at x = 0, in Å from the defect's middle | move to x = 1, in Å | moments at x = 0 and 1, in μB | Bader charges likewise", "nearest_atoms": ["N1 | 0.83 0.94 0.08 | 0.19 0.26 -0.16 | 0.79 0.00 | -1.15 -1.54", "In1 | 0.17 0.22 -1.76 | 0.05 0.05 0.03 | 0.03 0.00 | 1.81 1.77", "In2 | 0.10 2.69 1.26 | 0.01 -0.03 -0.04 | 0.02 0.00 | 1.94 1.92", "In3 | 2.66 0.46 1.28 | -0.04 0.04 -0.07 | 0.01 0.00 | 1.94 1.92", "In4 | -2.15 -2.49 -1.33 | 0.00 0.01 -0.01 | 0.00 0.00 | 1.92 1.92", "In5 | 0.19 -2.52 1.41 | 0.01 0.01 -0.01 | 0.00 0.00 | 1.92 1.91", "In6 | -2.60 -0.07 1.43 | 0.01 0.00 -0.01 | 0.00 0.00 | 1.92 1.92", "O1 | -1.30 -1.02 -2.63 | 0.03 0.02 0.03 | 0.00 0.00 | -1.29 -1.30", "O2 | -3.42 -1.33 -0.11 | 0.00 0.00 0.00 | 0.00 0.00 | -1.30 -1.30", "O3 | -1.24 -1.38 2.51 | 0.00 0.00 0.00 | 0.00 0.00 | -1.30 -1.30", "O4 | -1.27 -3.59 0.28 | 0.00 0.01 0.00 | 0.00 0.00 | -1.30 -1.30", "O5 | 1.46 1.72 2.70 | -0.01 0.01 0.02 | 0.01 0.00 | -1.31 -1.31", "In7 | 2.40 2.81 -1.33 | -0.11 -0.14 0.07 | 0.02 0.00 | 1.94 1.91", "O6 | 1.60 1.42 -2.79 | -0.04 -0.03 -0.18 | 0.04 0.00 | -1.30 -1.32", "O7 | 3.78 1.73 -0.17 | 0.12 0.02 0.00 | 0.02 0.00 | -1.30 -1.31", "In8 | 0.13 2.75 -3.83 | -0.01 -0.01 -0.02 | 0.00 0.00 | 1.98 1.98", "In9 | 5.19 2.71 1.26 | 0.01 -0.01 0.00 | 0.00 0.00 | 1.98 1.98", "O8 | 3.90 3.71 -2.43 | -0.07 -0.06 0.04 | 0.00 0.00 | -1.31 -1.31"]}, "curves_in_HSE06": {"columns": "x | Q in u½Å | the cell's energy in eV above its own minimum, of N_O–v_O(+2) | of N_O–v_O(+1). Brackets mark a point that the curve leaves out, as one charge's electrons are changing their state there or before it, and a dash one that wasn't obtained.", "points": ["-1.85 | -6.16 | 2.588 | (4.563)", "-1.35 | -4.51 | 1.397 | 3.253", "-0.89 | -2.96 | 0.602 | 2.249", "-0.44 | -1.45 | 0.143 | 1.443", "0.00 | 0.00 | 0.000 | 0.805", "0.25 | 0.83 | 0.047 | 0.499", "0.50 | 1.67 | 0.185 | 0.248", "0.75 | 2.50 | 0.415 | 0.070", "1.00 | 3.33 | 0.739 | 0.000", "1.36 | 4.55 | (1.421) | 0.221", "1.58 | 5.26 | (2.018) | 0.654", "1.79 | 5.97 | (2.909) | 1.466", "1.98 | 6.61 | – | 2.677"]}, "host_crystal": {"primitive_cell_Å": ["5.0785 5.0785 5.0785", "5.0785 -5.0785 -5.0785", "-5.0785 5.0785 -5.0785"], "supercell_matrix": [[-1, 1, 0], [-1, -1, -2], [-1, -2, -1]], "nearest_image_Å": 14.4, "means_over_directions_in_r²SCAN": {"optical_permittivity": 4.31, "static_permittivity": 10.5, "mean_longitudinal_optical_phonon_meV": 70}, "masses_of_one_band_and_valley_in_HSE06": {"electron": {"density_of_states": 0.22, "harmonic_mean": 0.22}, "hole": {"density_of_states": 5.0, "harmonic_mean": 4.4}}}, "notes_on_the_results": {"notes_with_values_in_HSE06_unless_they_name_another_method": ["N_O–v_O(+2) is never the lowest charge (a negative U), by at least 0.04 eV: +4 and +1 are equal at 0.97 eV from the valence band's edge.", "This N_O–v_O(+1) lies 0.29 eV above the lowest that was found at that charge, and so is metastable. The level between the two charges' lowest states is at 0.93 eV from the valence band's edge."]}, "run_times": ["HSE06 relaxation and search for lower electronic states in our DFT code, 4 runs (159 atoms): 23 to 39 s each on one H100.", "HSE06 in our DFT code: both charges' relaxations, the points of both curves, and the searches for lower electronic states (159 atoms): 227 s on one H100.", "HSE06 relaxation of the perfect supercell, and band edges in the primitive cell, in our DFT code (160 atoms): 18 s on one H200.", "HSE06 electron–phonon couplings with the band edges in our DFT code (159 atoms): 232 s on one H100.", "DD-r²SCAN in our DFT code: both charges' relaxations, the points of both curves, and the searches for lower electronic states (159 atoms): 336 s on one H100.", "DD-r²SCAN relaxation of the perfect supercell, and band edges in the primitive cell, in our DFT code (160 atoms): 17 s on one H100.", "HISS in our DFT code: both charges' relaxations, the points of both curves, and the searches for lower electronic states (159 atoms): 280 s on one H100.", "HISS relaxation of the perfect supercell, and band edges in the primitive cell, in our DFT code (160 atoms): 38 s on one H200.", "r²SCAN in our DFT code: both charges' relaxations, the points of both curves, and the searches for lower electronic states (159 atoms): 1,106 s on 32 vCPUs (Intel Xeon 6975P-C).", "r²SCAN relaxation of the perfect supercell, and band edges in the primitive cell, in our DFT code (160 atoms): 28 s on 32 vCPUs (AMD EPYC)."]}